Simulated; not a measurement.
{"formula": "Li2CdNpF8", "space_group": "I-4", "property": "magnetic ordering temperature, exchange couplings and magnons", "method": {"name": "r²SCAN+U (U = 1 eV on Np) fit to collinear orders' energies, with a classical Monte Carlo", "program": "The DFT code and UppASD 6.0.2", "known_error": "Our tests had too few crystals with such spins to give its error."}, "notes": ["These values belong to the calculated collinear order, which may well not be the real one, and another order would have others.", "The couplings are from the energies of collinear orders, with the relaxed crystal held. 6 runs were made, in cells of up to 24 atoms. The k-meshes have 40 to 75 points.", "The Curie–Weiss temperature is much rougher than an ordering temperature, and can have the wrong sign where couplings compete.", "With the same couplings, quantum spins S would have mean-field and Curie–Weiss temperatures (S + 1)/S times as large as these classical ones.", "With a U the couplings and magnons may still be too strong. Classical spins order too low, which can hide that in the temperature.", "The remaining notes are on the crystal's structure and ground state.", "The ground state's moments on neptunium are the spins alone, without the orbital moments that spin–orbit coupling brings. The real moments on neptunium, and their order, may be quite different, or they may vanish.", "With spin–orbit coupling a gap in r²SCAN+U is usually too narrow, so it needn't be nearer the real one than the gap without.", "r²SCAN+U can choose the wrong magnetic order, or give one to a crystal that really has none."], "caution": "Some of these results are doubtful; see the notes after them.", "values": {"curie_temperature_K": null}, "structure": {"cell": {"a": 5.184, "c": 10.91}, "sites": [["Li", "2a", 0, 0, 0], ["Li", "2c", 0, 0.5, 0.25], ["Cd", "2b", 0, 0, 0.5], ["Np", "2d", 0, 0.5, 0.75], ["F", "8g", 0.1652, 0.27, 0.9115], ["F", "8g", 0.1709, 0.7738, 0.3329]], "relaxed_in": "r²SCAN+U (U = 1 eV on Np)", "starting_structure": "a calculated one from the Alexandria database"}, "ground_state": {"method": "r²SCAN+U", "program": "dft", "energy_above_hull_meV_per_atom": 8, "magnetic_order": "ferromagnetic", "kind_of_order_is_decided_in_this_method": false}, "notes_on_the_results": {"notes": ["Because of the f moments of Np, none of the figures below is given as a value.", "They are fitted to E = −Σ J e·e over pairs of unit vectors, so a positive J favours parallel spins. There are 3 couplings, out to 7.3 Å, which take in those of longer bonds. They have as many terms as there are energies, so nothing tests the fit. The spins are Np 3.0 μB, by the orders' net moments. Spin–orbit coupling is left out, and the functional describes the f moments of Np badly, so what follows may be far from the truth. One of the orders lies 0.05 meV per spin below the calculated order.", "The chief couplings in meV, each with the first atom's number of such neighbours: Np–Np −0.01 (4 at 5.18 Å), 0.00 (8 at 6.57 Å), 0.00 (4 at 7.33 Å).", "All of one atom's couplings add up to: Np −0.04 meV.", "Cooled in UppASD, the model ends in a spiral or canted state, 0.05 meV per spin below this order. In that state the Np–Np pairs at 5.18 Å that are parallel in this order have a mean cosine of −1.00, and the Np–Np pairs at 6.57 Å that are parallel in this order have a mean cosine of 0.00.", "In a classical Monte Carlo (UppASD) the cooled state orders at 0.10 K, against 0.23 K in mean field. That state isn't the collinear order that was calculated. In one direction its order has next to no stiffness, since its layers or chains are hardly coupled or since couplings cancel, and a lone layer or chain of such spins never quite orders. So the Monte Carlo's figure is only an estimate: the temperature at which the order spreads across the finite sample that was simulated, or across one of its layers. Whether and where the real crystal orders would depend on its anisotropy and on quantum fluctuations, which are left out. The Curie–Weiss temperature is −0.17 K for these classical spins.", "The remaining notes are on the crystal's structure and ground state.", "The magnetic order is undecided, since the lowest states are too close to rank with confidence."]}, "run_times": {"this_property": ["r²SCAN+U single point, 6 runs (24 atoms, spin-polarised): from 9 s (75 k-points) to 67 s (40 k-points) on 16 vCPUs, summing to 3.2 min.", "UppASD, classical Heisenberg Monte Carlo temperature scan with the model's ground state (1 spin and 8 couplings per cell, supercells of some thousands of spins): 84 s on 16 vCPUs (AMD EPYC).", "Together these used 74 vCPU-minutes."]}}